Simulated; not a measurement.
{"formula": "Rb2VI4Br2", "space_group": "C2/m", "property": "magnetic ground state among collinear orders", "method": {"name": "r²SCAN+U+rVV10 (U = 1 eV on V)", "program": "dft", "known_error": "On oxides and halides with a U in our tests, it told rightly whether a magnet has a net moment or is an antiferromagnet in 158 of 184, missed measured ordered moments by 0.3 μB on average, and gave an order to 10 of 11 that really have none. Its competing phases and elements may have used any of our builds. Put on one zero, their energies agreed within 0.13 meV per atom in nine of ten, but about one magnetic run in fifty ended in another state."}, "notes": ["The moments are spins alone, and a site's is that within a sphere whose radius is about 0.4 of its atom's shortest bond.", "The values with spin–orbit coupling rest on a further run, with no atom moved and the spins started along c. All the others leave it out.", "The ground state's two gaps alone don't show whether spin–orbit coupling has inverted the bands.", "In our tests on five chlorides and bromides, the gap in r²SCAN with a U was up to 1.5 eV too narrow.", "A U can give moments to a compound with one d electron that really has none, as it does the metal SrVO₃, and VO₂, whose ions really pair."], "caution": "Some of these results are doubtful; see the notes after them.", "structure": {"cell": {"a": 12.86, "b": 8.008, "c": 6.422, "beta": 99.16}, "sites": [["Rb", "4i", 0.3535, 0, 0.2195], ["V", "2a", 0, 0, 0], ["I", "8j", 0.1078, 0.246, 0.2554], ["Br", "4i", 0.1351, 0, 0.784]], "relaxed_in": "r²SCAN+U+rVV10 (U = 1 eV on V)", "starting_structure": "a calculated one from the Alexandria database"}, "values": {"magnetic_order": "ferromagnetic", "kind_of_order_is_decided_in_this_method": false, "net_moment_μB_per_formula_unit": 1.0, "magnetisation_T": 0.036, "site_moments_μB": {"V": 1.2, "I": -0.03, "Br": -0.08}, "with_spin_orbit": {"sizes_of_spin_moments_μB": {"V": 1.24}, "net_spin_moment_μB_per_formula_unit": 1.04}, "without_it_on_the_same_k_points": {"sizes_of_spin_moments_μB": {"V": 1.2}, "net_spin_moment_μB_per_formula_unit": 1.0}, "list_of_orders": [{"order": "spins opposed in none of the V–V pairs at 6.42 Å and half at 7.57 Å", "energy_meV_per_magnetic_atom": -0.1}, {"order": "parallel spins", "energy_meV_per_magnetic_atom": 0}, {"order": "spins opposed in none of the V–V pairs at 6.42 Å and all at 7.57 Å", "energy_meV_per_magnetic_atom": 1.4}, {"order": "spins opposed in all of the V–V pairs at 6.42 Å and half at 7.57 Å", "energy_meV_per_magnetic_atom": 3.1}]}, "ground_state": {"method": "r²SCAN+U+rVV10", "program": "dft", "energy_above_hull_meV_per_atom": 94}, "notes_on_the_results": {"notes": ["By their coarse meshes of k-points, the list's energies can be several meV off.", "The magnetic order is undecided, since the lowest states are too close to rank with confidence. One of them has opposed spins and no net moment, and the values are for another.", "No state is clearly lower than this one, of those found from eight collinear starts. The list's distances and energies, per V, are from rougher runs with fewer k-points, on the structure relaxed from parallel spins. With the full k-points, and relaxed only where that promised a gain, the best other state lies 0.1 meV per V lower. That is so slight that parallel spins are shown by convention. The list leaves out further states, from +3.5 up.", "The electrons with a U may settle in several states, and this is the lowest that a search found in this cell."]}}